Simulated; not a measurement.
{"formula": "CaGeO3", "space_group": "P-1", "property": "vacancy", "of": {"defect": "Ge vacancy", "site": ["Ge", "2i", 0.4466, 0.7738, 0.0945], "charge": 0}, "method": {"name": "r²SCAN supercell, relaxed in a fixed cell", "program": "dft", "known_error": "In 25 pure metals the vacancy's energy was 0.3 eV from the measured one on average and up to 1.1 eV off, and five vacancies other than O's in compounds with a gap were 0.2 to 1.1 eV too low; no alloy or metallic compound was checked, and of magnetic compounds only two oxides, whose O vacancies were 0.3 and 0.9 eV too high."}, "notes": ["Those differ slightly, which adds to the error of any difference between the runs, and can by itself fail a check.", "It is in a supercell of 90 atoms that repeats every 10.5 Å.", "In the compound the chemical potential of Ge is at most its element's, and wherever it is lower, the vacancy costs less by as much.", "Only the neutral defect was calculated, though in a crystal with a gap a charged one may cost less.", "An element's sites are numbered in the order in which the structure lists them.", "The remaining notes are on the crystal's structure and ground state.", "A real form can lie above another if it is made at high pressure or temperature. DFT can also misrank two forms, as r²SCAN puts rutile above anatase, and hcp Co above bcc.", "The gap in r²SCAN is typically 20 to 30% too narrow, by our tests."], "structure": {"cell": {"a": 7.301, "b": 7.543, "c": 8.135, "alpha": 103.48, "beta": 94.69, "gamma": 90.11}, "sites": [["Ca", "2i", 0.0305, 0.2536, 0.0124], ["Ca", "2i", 0.2586, 0.9268, 0.7078], ["Ca", "2i", 0.2613, 0.426, 0.7084], ["Ge", "2i", 0.2221, 0.5558, 0.3223], ["Ge", "2i", 0.2251, 0.1063, 0.3184], ["Ge", "2i", 0.4466, 0.7738, 0.0945], ["O", "2i", 0.026, 0.5735, 0.192], ["O", "2i", 0.0278, 0.0239, 0.1883], ["O", "2i", 0.2252, 0.6373, 0.538], ["O", "2i", 0.2304, 0.1267, 0.5321], ["O", "2i", 0.2594, 0.3197, 0.2707], ["O", "2i", 0.2892, 0.7257, 0.9194], ["O", "2i", 0.3165, 0.2292, 0.904], ["O", "2i", 0.4186, 0.6296, 0.2387], ["O", "2i", 0.421, 0.9969, 0.2261]], "relaxed_in": "r²SCAN", "starting_structure": "a measured one from the Crystallography Open Database"}, "values": {"formation_energy_with_its_atom_put_in_its_element_eV": 8.61, "the_same_with_no_atom_moved_eV": 12.26, "element_as": "Ge (space group Fd-3m)", "change_of_net_moment_muB": 2.0}, "ground_state": {"method": "r²SCAN", "program": "dft", "energy_above_hull_meV_per_atom": 12, "magnetic_order": "none"}, "notes_on_the_results": {"notes": ["Of the sites that DFT relaxed, the cheapest is Ge3.", "Relaxing moves the nearest atoms: 4 O by between 1.08 Å inwards and 0.26 Å outwards. That counts only the distance from the site, and the whole move is up to 1.84 Å. The distances that shorten by 0.4 Å or more, to under 3.6 Å, are 1 O–O from 3.09 to 1.24 Å, 1 Ca–O from 5.21 to 3.47 Å, 2 Ca–O from 4.58 to 3.47 Å, 1 Ge–O from 4.45 to 3.58 Å and 1 O–O from 3.59 to 3.18 Å.", "The crystal's gap in r²SCAN is 4.28 eV, and the vacancy leaves 8.0 electrons in it, about 0.6 eV above the valence band (from 0.4 to 1.0 eV in this cell), and 2.0 empty states in it, about 2.3 eV above the valence band. Further filled levels lie up to about 0.2 eV above the valence band.", "A learned potential (PET-OMat) gave DFT its first guesses. It also pushed the atoms around this vacancy to look for other minima, and found nine low ones, of which DFT took the three lowest. None of those led DFT to a clearly lower form. 30 further starting structures for DFT had a new bond or two between the vacancy's anions, or one anion moved into the empty site. Those gave no clearly lower form. Each guess in which two O had paired was also relaxed with spin on them from its first step. That gave the lowest form. Such a search can miss a still lower form. Also relaxed: Ge2 from a starting structure with spin from the first step on a guess's pair of O, 0.05 eV higher (its largest move is O's 1.86 Å, its shortest new contact is O–O at 1.26 Å and its highest filled level lies about 0.8 eV above the valence band); Ge2 from a pushed guess, 0.10 eV higher (its largest move is O's 2.10 Å, its shortest new contact is O–O at 1.42 Å and its highest filled level lies about 1.3 eV above the valence band); Ge2 from another pushed guess, 0.29 eV higher (its largest move is O's 1.61 Å, its shortest new contact is O–O at 1.43 Å and its highest filled level lies about 1.1 eV above the valence band); Ge1 from a pushed guess, 0.47 eV higher; Ge1 from a starting structure with spin from the first step on a guess's pair of O, 0.48 eV higher; Ge3 from a pushed guess, 0.53 eV higher; Ge2 from a starting structure with spin from the first step on a guess's pair of O, 0.54 eV higher; Ge1 from a starting structure with spin from the first step on a guess's pair of O, 0.58 eV higher; Ge3 from a starting structure with an anion in the empty site, 0.61 eV higher; Ge2 from a starting structure with an anion in the empty site, 0.66 eV higher; Ge2 from another pushed guess, 0.68 eV higher; Ge3 from another pushed guess, 0.71 eV higher; and 20 more. Part of that comparison is only on the relaxation's coarser k-points.", "The remaining notes are on the crystal's structure and ground state.", "The crystal lies 12 meV per atom above another structure of this formula, one from the Materials Project in space group I4_1/a."]}, "run_times": {"this_property": ["The learned potential PET-OMat, relaxations of a supercell with a vacancy (89 atoms, 3 defect positions): 11 min on 16 vCPUs (AMD EPYC).", "r²SCAN relaxation in a fixed cell, 47 runs (89 atoms, 8 k-points): from 65 s (15 steps) to 5.4 min (32 steps) on 16 vCPUs, summing to 1.9 h.", "r²SCAN single point, 91 runs (89 atoms): from 19 s (8 k-points) to 2.4 min (8 k-points, spin-polarised) on 16 vCPUs, summing to 1.9 h.", "r²SCAN single point, 2 runs (30 atoms): 25 s (24 k-points) and 44 s (54 k-points) on 4 vCPUs (AMD EPYC).", "r²SCAN single point, 3 runs (89 atoms, 8 k-points, spin-polarised): 3.9 to 16 min each on 16 vCPUs (Intel Xeon), summing to 25 min.", "r²SCAN relaxation in a fixed cell, 10 runs (8 k-points): from 2.4 min (89 atoms, spin-polarised, 9 steps) to 11 min (89 atoms, spin-polarised, 17 steps) on 16 vCPUs (Intel Xeon), summing to 56 min.", "r²SCAN single point, 5 runs (89 atoms): from 2.7 min (18 k-points) to 19 min (8 k-points, spin-polarised) on 4 vCPUs (Intel Xeon), summing to 37 min.", "r²SCAN single point, 2 runs (89 atoms, 18 k-points, spin-polarised): 1.9 to 2.8 min each on 16 vCPUs (Intel Xeon).", "Together these used 89 vCPU-hours.", "Its runs, timed or not, include those on the perfect crystal, but not any shared ones behind its element's energy."]}}